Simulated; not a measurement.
{"material": "bilayer Na₂Hf(OH)₆", "family": "bilayers of layered halides, oxides and other crystals", "design": {"layer": "Na2Hf(OH)6"}, "joint": "bilayer Na₂Hf(OH)₆", "method": "Two layers in vacuum, at 0 K, with their atoms and lattice relaxed in r²SCAN+rVV10 (PAW, 500 eV, and 700 eV for the lattice). They are also pressed up to 1.2 Å closer and relaxed again, and the lower minimum is kept. Stiffnesses are those between the layers' centres of mass, with each plane of atoms free to move as a whole, and that for shear is the mean of two directions. The parted layers keep the joint's lattice. Where a crystal has two unlike gaps that alternate, only one is calculated. Band gaps are found on a k-mesh, where any spin–orbit shift is r²SCAN's, and any shift to HSE06 is interpolated from a mesh that may be coarser. Energies and forces have no spin–orbit coupling or dipole correction. No other stacking, magnetic order or charge-density wave is sought.", "check_against_measurements": {"summary": "The gap was compared with those of 43 bulk crystals (Crystallography Open Database), 36 of them with halogens outermost. On the 40 that gave a value it was 0.02 Å too wide on average, and 0.11 Å off in a change between two of them, against 1.0 Å for predicting none. Only three had gaps under 2 Å, which came out about 0.16 Å too narrow, and without them the error is 0.09 Å against 0.46. All but one had at most 8 atoms in a layer's cell, as only half of the list does. The comparison leaves out hydroxides, which are unchecked, and five layers with pnictogens outermost that had been compared earlier, one of which was 1.1 Å wider than its bulk crystal. The stiffnesses were compared with 13 crystals' each, nearly all from a bulk crystal's elastic constants or vibrations, which needn't be a bilayer's. A change in the shear stiffness was off by a factor of 2.3, against 2.7 for predicting none, and one in the normal stiffness by a factor of 2.6, which is no better than predicting none. Without that same pnictogen the factors are 1.5 and 1.9. The work of separation is unchecked.", "properties": {"gap between the layers": {"bar": "met", "least_change_taken_as_resolved": "0.35 Å"}}, "failed": {"normal stiffness": "an error in a change of 0.96 in the logarithm, against a bar of 0.25 and 0.88 for predicting no change"}}, "start": "The layers began as they lie in a measured crystal, of space group 148 (the Crystallography Open Database's entry 1522053; Kristallografiya 44, 1054, 1999). Their gap began at 0.47 Å. Once relaxed, they were pressed 1.1 Å closer and relaxed again, which led to the same energy, within 0.002 J/m².", "spins": "The calculation has no spin polarisation, since parallel spins didn't lower the energy of one layer, as it began, by over 5 meV a cell.", "k_mesh": [11, 11], "values": {"normal_stiffness_GPa_per_nm": 150.4, "breathing_mode_per_cm": 68.6, "breathing_mode_share_of_rigid_motion": 0.99, "shear_stiffness_GPa_per_nm": 53.5, "shear_modes_per_cm": [41.0, 41.2], "gap_between_outermost_nuclei_angstrom": 0.483, "nearest_atoms": "H–H", "nearest_distance_angstrom": 2.04, "work_of_separation_J_per_m2": 0.449, "rigid_pull_angstrom_and_J_per_m2": [[-0.3595, 0.1586], [-0.1795, 0.0329], [0.0005, 0.0], [0.1805, 0.0228], [0.3605, 0.0748], [0.5405, 0.1388], [0.7205, 0.204], [0.9005, 0.2648], [1.0805, 0.3184]], "one_layer_as_it_lies_in_the_joint": {"method": "HSE06 plus r²SCAN's spin–orbit shift", "band_gap_eV": 5.35}, "bilayer": {"method": "HSE06 plus r²SCAN's spin–orbit shift", "band_gap_eV": 5.43}}, "structure_before_relaxing": {"lattice_angstrom": [[6.001, 0.0, 0.0], [-3.0005, 5.197, 0.0], [0.0, 0.0, 25.92]], "symbols": ["Na", "Na", "O", "O", "O", "O", "Hf", "O", "O", "H", "H", "H", "H", "H", "H", "Na", "Na", "O", "O", "O", "O", "Hf", "O", "O", "H", "H", "H", "H", "H", "H"], "positions_angstrom": [[0.0, 0.0, 10.578], [0.0, 3.465, 10.607], [3.838, 0.22, 9.442], [2.109, 0.251, 11.743], [4.729, 1.701, 11.743], [2.163, 3.245, 11.743], [3.0, 1.732, 10.592], [3.892, 3.213, 9.442], [1.272, 1.764, 9.442], [3.901, 0.277, 8.462], [2.19, 0.225, 12.723], [4.711, 1.784, 12.723], [2.1, 3.188, 12.723], [3.811, 3.239, 8.462], [1.29, 1.68, 8.462], [3.0, 1.732, 15.313], [0.0, 0.0, 15.342], [0.837, 1.952, 14.177], [-0.891, 1.984, 16.478], [1.728, 3.434, 16.478], [-0.837, 4.977, 16.478], [0.0, 3.465, 15.328], [0.891, 4.946, 14.177], [-1.728, 3.496, 14.177], [0.9, 2.01, 13.197], [-0.81, 1.958, 17.458], [1.71, 3.517, 17.458], [-0.9, 4.92, 17.458], [0.81, 4.972, 13.197], [-1.71, 3.413, 13.197]], "layer": [0, 0, 0, 0, 0, 0, 0, 0, 0, 0, 0, 0, 0, 0, 0, 1, 1, 1, 1, 1, 1, 1, 1, 1, 1, 1, 1, 1, 1, 1]}, "structure": {"lattice_angstrom": [[5.9243, 0.0, 0.0], [-2.9621, 5.1306, 0.0], [0.0, 0.0, 25.92]], "symbols": ["Na", "Na", "O", "O", "O", "O", "Hf", "O", "O", "H", "H", "H", "H", "H", "H", "Na", "Na", "O", "O", "O", "O", "Hf", "O", "O", "H", "H", "H", "H", "H", "H"], "positions_angstrom": [[0.0, 0.0, 10.498], [0.0, 3.42, 10.724], [3.797, 0.177, 9.488], [2.05, 0.223, 11.77], [4.706, 1.664, 11.77], [2.13, 3.244, 11.77], [2.962, 1.71, 10.629], [3.873, 3.2, 9.488], [1.217, 1.754, 9.488], [3.545, 0.032, 8.576], [1.951, 0.368, 12.718], [4.63, 1.505, 12.718], [2.306, 3.257, 12.718], [4.124, 3.054, 8.576], [1.217, 2.044, 8.576], [2.962, 1.71, 15.196], [0.0, 0.0, 15.422], [0.832, 1.887, 14.149], [-0.911, 1.931, 16.431], [1.745, 3.377, 16.431], [-0.835, 4.954, 16.431], [0.0, 3.42, 15.291], [0.912, 4.908, 14.149], [-1.744, 3.466, 14.149], [0.656, 1.874, 13.201], [-1.162, 2.076, 17.343], [1.745, 3.086, 17.343], [-0.583, 5.098, 17.343], [1.011, 4.762, 13.201], [-1.668, 3.625, 13.201]], "layer": [0, 0, 0, 0, 0, 0, 0, 0, 0, 0, 0, 0, 0, 0, 0, 1, 1, 1, 1, 1, 1, 1, 1, 1, 1, 1, 1, 1, 1, 1]}, "run_times": ["r²SCAN+rVV10 single points, 2 runs (15 atoms): 7 to 12 s each on 16 vCPUs (AMD EPYC).", "r²SCAN+rVV10 relaxation of the lattice in the DFT code, 3 runs (30 atoms): 101 to 500 s each on 16 vCPUs (AMD EPYC).", "r²SCAN+rVV10 relaxation, 3 runs (15 to 30 atoms): 33 to 287 s each on 16 vCPUs (AMD EPYC).", "r²SCAN+rVV10 single points, 16 runs (30 atoms): 80 to 485 s each on 16 vCPUs (AMD EPYC, Intel Xeon).", "r²SCAN+rVV10 band edges, 4 runs (15 to 30 atoms): 7 to 15 s each on 16 vCPUs (AMD EPYC, Intel Xeon).", "r²SCAN spin–orbit band edges, 2 runs (15 to 30 atoms): 30 to 38 s each on 60 vCPUs (AMD EPYC).", "HSE06 band edges, 2 runs (15 to 30 atoms): 102 to 411 s each on 16 vCPUs (AMD EPYC, Intel Xeon)."]}